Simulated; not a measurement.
{"formula": "CaYCuS3", "space_group": "Pnma", "property": "spin–orbit splittings at the band edges", "method": {"name": "r²SCAN with spin–orbit coupling", "program": "dft", "known_error": "In our tests on 11 semiconductors with no atom heavier than tellurium, r²SCAN's split-off energies were typically 5% under the measured ones (in Carrier and Wei, arXiv:cond-mat/0403409), while its gaps are usually too narrow, and its spin splittings have had only one test against measurement (Sakano et al., arXiv:1205.3005)."}, "notes": ["The bands, and so the gap, were made self-consistent with spin–orbit coupling, with no atom moved.", "The crystal has an inversion, which with time reversal keeps every level twofold, so no band's spins are split.", "The remaining notes are on the crystal's structure and ground state.", "r²SCAN puts Cu's and Ag's filled d levels too high, so such a compound's gap is typically 0.6 to 1.1 eV too narrow, and can close."], "caution": "The crystal's structure or ground state is in some doubt; see the notes after the results.", "values": {"r²SCAN_gap_without_the_coupling_eV": 1.23, "r²SCAN_gap_with_the_coupling_eV": 1.22, "valence_top_at": "Γ", "conduction_bottom_at": "Γ", "valence_spin_splitting_meV": 0, "valence_spin_splitting_coefficient_α_eV_Å": 0, "conduction_spin_splitting_meV": 0, "conduction_spin_splitting_coefficient_α_eV_Å": 0}, "structure": {"cell": {"a": 12.805, "b": 3.83, "c": 10.418}, "sites": [["Ca", "4c", 0.2205, 0.25, 0.0436], ["Y", "4c", 0.0107, 0.25, 0.3275], ["Cu", "4c", 0.4961, 0.25, 0.5848], ["S", "4c", 0.1144, 0.25, 0.5605], ["S", "4c", 0.3613, 0.25, 0.7342], ["S", "4c", 0.3941, 0.25, 0.3908]], "relaxed_in": "r²SCAN", "starting_structure": "a calculated one from the Open Quantum Materials Database"}, "ground_state": {"method": "r²SCAN", "program": "dft", "energy_above_hull_meV_per_atom": 20, "magnetic_order": "none"}, "notes_on_the_results": {"notes": ["Without the coupling, neither edge is a threefold level that lies clear of the other bands, so no split-off energy is given.", "The remaining notes are on the crystal's structure and ground state.", "The crystal lies 20 meV per atom above another structure of this formula, one from OQMD in space group Pnma too but with its atoms arranged differently."]}, "run_times": {"this_property": ["r²SCAN+SOC single point with band energies (24 atoms, 20 k-points, with a search for the band edges over many further k-points): 25 s on 16 vCPUs (AMD EPYC)."]}}